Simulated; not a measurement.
{"formula": "CdGeN2", "space_group": "Pna2_1", "property": "surface energy and band edges", "of": {"face": "(1 1 0)", "terminations": ["half a plane of Cd, with N at 0.30 Å beneath it as cut", "half a plane of Cd, with CdN at 0.69 Å beneath it as cut"]}, "method": {"name": "r²SCAN on a slab", "program": "dft"}, "notes": ["The cut leaves half of one plane on each side, and a face that ends in a whole plane can have very different values.", "The cut breaks 10.4 Cd–N (2.25 to 2.27 Å) and 4.1 Ge–N (1.87 Å) bonds per nm², for the two new faces together.", "The slab's two sides differ, so its energy and stress are their means, and any pair of numbers is in the order of the terminations.", "The slab is bare and stoichiometric. A learned potential (PET-OMat) chose its cut.", "The remaining notes are on the crystal's structure and ground state.", "The gap in r²SCAN is typically 20 to 30% too narrow, by our tests."], "caution": "Some of these results are doubtful; see the notes after them.", "structure": {"cell": {"a": 5.613, "b": 6.891, "c": 5.425}, "sites": [["Cd", "4a", 0.0789, 0.1236, 0], ["Ge", "4a", 0.0662, 0.6254, 0.0033], ["N", "4a", 0.0475, 0.5928, 0.3435], ["N", "4a", 0.1143, 0.1576, 0.4151]], "relaxed_in": "r²SCAN", "starting_structure": "a calculated one from the Materials Project", "slab": {"atoms": 160, "thickness_A": 21.8, "surface_cell": {"a": 8.89, "b": 10.85, "gamma": 90.0}}}, "values": {"mean_surface_energy_J_per_m2": null, "ionisation_energy_eV": null, "electron_affinity_eV": null}, "ground_state": {"method": "r²SCAN", "program": "dft", "energy_above_hull_meV_per_atom": 0, "magnetic_order": "none"}, "notes_on_the_results": {"notes": ["As cut, the slab has an electric field inside, from a polar cut or from charge that passes between its sides, and it wasn't relaxed. Another termination of this face needn't have one. Such a field tilts a slab's levels, and makes its energy depend on its thickness. So its figures are unreliable, and none is given as a value."], "on_the_method": {"known_error": "None applies, since it gives no value."}}, "run_times": {"this_property": ["The learned potential PET-OMat, first guess at the structure, which DFT may not use (16 atoms): 8 s on 4 vCPUs (Intel Xeon).", "The learned potential PET-OMat, screening and relaxations of candidate slabs, 3 runs (at most 128 atoms): from 68 s (1 face) to 8.3 min (14 faces) on 16 vCPUs, summing to 12 min.", "r²SCAN relaxation in a fixed cell (32 atoms, 9 k-points, cell with vacuum, 6 steps): 45 s on 4 vCPUs (AMD EPYC 9R45).", "r²SCAN relaxation in a fixed cell, 7 runs (cell with vacuum): from 18 s (32 atoms, 9 k-points, 5 steps) to 1.9 min (80 atoms, 15 k-points, 5 steps) on 16 vCPUs (AMD EPYC), summing to 5.0 min.", "r²SCAN single point, 12 runs: from 22 s (32 atoms, 30 k-points, cell with vacuum) to 20 min (160 atoms, 35 k-points, cell with vacuum) on 16 vCPUs, summing to 38 min.", "r²SCAN single point, 11 runs: from 12 s (16 atoms, 4×4×4 k-mesh) to 80 s (32 atoms, 16 k-points, cell with vacuum) on 4 vCPUs, summing to 9.0 min.", "r²SCAN single point with band energies, 4 runs (cell with vacuum): from 66 s (48 atoms, 16 k-points, bands at 28 k-points) to 4.3 min (80 atoms, 24 k-points, bands at 22 k-points) on 16 vCPUs (AMD EPYC), summing to 8.1 min.", "r²SCAN single point with band energies, 2 runs (16 atoms, bands at 1 k-point): 13 s (36 k-points) and 21 s (90 k-points) on 4 vCPUs (AMD EPYC).", "HSE06 single point with band energies (16 atoms, 90 k-points, bands at 1 k-point): 72 s on 16 vCPUs (AMD EPYC).", "HSE06 single point, 4 runs (cell with vacuum): from 5.0 min (32 atoms, 9 k-points) to 23 min (48 atoms, 6 k-points) on 16 vCPUs (AMD EPYC), summing to 40 min.", "Together these used 28 vCPU-hours.", "These runs were for 6 cuts of its faces together."]}}